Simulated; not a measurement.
{"material": "amorphous SiO₂/largely crystalline HfO₂ with an oxide layer of 50% W and 50% Yb, at 10.9×10¹⁴ cations/cm²", "family": "thinner and thicker dipole layers between amorphous silica and largely crystalline hafnia", "design": {"dopant": "Yb", "codopant": "W", "share": 50, "cations": 12}, "added_cations_1e14_per_cm2": {"W": 5.44, "Yb": 5.44}, "method": "Learned potentials made this structure. NEP89 quenched the two films, and PET-MAD relaxed them, and then, with every mass set to 25 u, melted the middle of the stack at 5000 K, held it at 3200 K for 4.5 ps, cooled it to 1400 K in 9 ps and then to 100 K, and relaxed it. r²SCAN in VASP at 420 eV (PAW, Γ point, dipole correction) then relaxed it for up to 12 steps, towards 0.12 eV/Å. Atoms tagged 0 stayed where the potentials put them, and those tagged 2 moved as one body. A threshold shift is the vacuum step of a blank, which is the same stack with a layer of HfO₂, less this stack's. The learned potential is poor for open 4f shells, so it melted Lu in place of Yb, and only the DFT relaxation tells the two apart. There Yb is trivalent, with its 4f electrons held in the core, so their levels are left out of the gap. Our DFT code has no PAW file of Eu, Gd or Yb with 4f in the core, so VASP calculated these cells. The undoped ones are our DFT code's. The blank's layer has as many cations as this one. What HSE06 adds to the blank is taken from a blank with eight. No cell was tested for whether bonds still join the silica to the hafnia.", "check_against_measurements": "At this dose the method failed its check. With La, Al and Y, mean shifts from the blank were 0.37 V off, where predicting no shift gives 0.29, though the three came out in the measured order. From the stack with no layer, which wasn't the check's zero, they were 0.20 V off. The measured values were interpolated or scaled from other doses, and the other elements and quantities are unchecked at this one. No measured shift was compared for W. No measured shift was compared for Yb.", "limits": "There is no silicon channel, gate metal or fixed charge, and the layer was put at the interface by hand. The potentials have no explicit long-range electrostatics. PET-MAD's energies favour large dipoles more than r²SCAN's do, so it probably exaggerates differences between layers. The slab's free faces can set its gap. The melt's height is fixed by an assumed volume for each oxide, which the added thickness mostly repeats.", "note": "This is one small glass. Its step scatters from glass to glass by 0.6 to 1.2 V, depending on the layer, so only the mean of many is a prediction. A state's shares are of its weight inside VASP's PAW spheres, and another division would give other shares.", "zero_of_the_shifts": "The blank only adds HfO₂ to HfO₂, which should shift nothing, yet its vacuum step lies 0.41 ± 0.05 V from that of the stack with no layer, for an unknown cause. So the zero of these shifts is unsure by about that much, and those from the blank were mostly more negative than the measured ones. This layer's mean shift is negative from the blank and positive from the stack with no layer, so the calculation doesn't show which way it moves a threshold.", "threshold_shift_of_all_cells_V": {"mean": -0.281, "standard_error": 0.092, "cells": 128, "mean_from_the_stack_with_no_layer": 0.129}, "r2SCAN": {"vacuum_step_hafnia_less_silica_eV": -1.067, "slab_gap_eV": 2.866, "highest_filled_state_shares": {"O": 0.83, "Si": 0.0, "Hf": 0.02, "W": 0.0, "Yb": 0.15}, "lowest_empty_state_shares": {"O": 0.2, "Si": 0.01, "Hf": 0.0, "W": 0.73, "Yb": 0.06}, "threshold_shift_V": -1.725, "largest_force_left_eV_per_angstrom": 0.259, "dopants": {"W": {"effective_coordination_number": 4.52, "oxygen_bond_angstrom": 1.845, "share_of_its_oxygens_on_Si": 0.07, "share_of_its_oxygens_on_Hf": 0.43}, "Yb": {"effective_coordination_number": 4.84, "oxygen_bond_angstrom": 2.157, "share_of_its_oxygens_on_Si": 0.37, "share_of_its_oxygens_on_Hf": 0.41}}, "Si_O_Si_bridges": 41, "oxygens_on_one_Si": 13, "O_O_bonds": 0}, "structure_from_the_learned_potentials": {"cell_angstrom": [10.5, 10.5, 32.0], "elements": "O O O O O O Si O O O O Si O Si O O O O O O Si Si O O O Si O O Si Si O O Si O O O Si Si O O O Si O Si O Si O O O O O Si Si Si O O Si Si O Si O Si O Si O O O Si O O O Si O Hf Hf O O Hf O Hf Hf O O Hf O O Hf O O O O O Hf Hf Hf O O O O O O Hf O Hf O O O Hf O Hf O Hf Hf Hf O O Hf O O O O O O Hf O O O O O O O O Hf O O O Hf Hf O O Hf Hf O O O O W O O O O Yb O O W W O Yb Yb O O O O O O O O O O O O O O Yb W Yb O W Yb O O O W", "tags": "011100101001001010101011100101000010110010110100011001110010010011011101122211221122222221111111222122221222111221111121211112221121122121222111111111111111111111111111111111111111111", "positions_angstrom": [[5.513, 0.102, 5.74], [9.671, 0.654, 10.058], [0.059, 6.571, 12.234], [6.097, 6.936, 10.581], [1.048, 9.253, 6.504], [4.401, 6.578, 8.629], [4.278, 3.759, 9.752], [0.268, 1.223, 5.699], [0.428, 9.412, 21.069], [9.171, 1.807, 7.685], [7.974, 6.078, 5.571], [3.884, 6.448, 13.881], [6.774, 4.021, 6.55], [9.333, 6.546, 8.313], [7.922, 0.427, 12.095], [2.059, 8.61, 8.818], [9.396, 8.851, 11.289], [5.366, 3.629, 8.631], [9.31, 6.61, 9.928], [2.837, 3.448, 9.191], [5.11, 7.693, 9.56], [8.251, 4.642, 6.35], [4.598, 3.972, 11.235], [7.963, 6.896, 12.311], [5.426, 6.651, 13.232], [6.03, 10.327, 8.754], [4.247, 4.987, 6.586], [6.24, 8.947, 12.29], [10.263, 1.562, 8.838], [2.422, 8.353, 10.358], [8.074, 7.434, 7.758], [4.642, 2.486, 6.332], [9.298, 1.867, 6.065], [9.106, 3.44, 5.628], [8.075, 5.002, 15.806], [2.879, 0.58, 6.239], [6.372, 0.009, 11.865], [1.503, 5.996, 11.765], [4.71, 0.629, 8.214], [7.489, 8.835, 5.644], [4.043, 4.938, 14.569], [4.408, 0.924, 6.624], [1.969, 6.795, 10.457], [7.116, 7.898, 18.191], [7.22, 0.104, 7.701], [4.227, 4.56, 16.201], [5.75, 8.758, 8.517], [9.016, 5.047, 7.739], [2.831, 7.26, 6.683], [2.159, 1.952, 11.254], [1.862, 9.303, 11.481], [1.318, 0.357, 6.62], [1.547, 7.996, 7.41], [1.635, 3.166, 10.378], [2.667, 6.251, 12.852], [1.417, 4.446, 11.34], [7.268, 7.373, 6.325], [4.265, 6.544, 7.007], [9.867, 0.548, 19.38], [5.257, 3.793, 7.018], [1.049, 0.831, 8.157], [6.418, 7.358, 12.126], [5.643, 7.14, 6.364], [7.098, 10.354, 6.089], [6.296, 0.193, 10.248], [4.043, 8.453, 10.486], [0.276, 7.023, 7.693], [9.353, 10.462, 11.495], [8.57, 8.369, 18.756], [0.293, 2.938, 9.511], [8.124, 0.929, 5.427], [9.306, 7.241, 11.44], [7.075, 2.436, 21.697], [0.452, 1.817, 26.142], [0.453, 7.072, 26.14], [5.705, 2.97, 26.564], [9.686, 0.471, 16.606], [7.244, 2.995, 15.228], [9.206, 8.221, 26.565], [9.204, 9.657, 25.036], [0.45, 0.429, 22.43], [9.158, 9.876, 22.94], [2.198, 8.219, 26.566], [7.452, 7.073, 26.145], [7.452, 0.568, 24.556], [3.952, 0.567, 24.554], [2.203, 4.406, 25.044], [5.703, 8.221, 26.573], [9.203, 5.779, 26.514], [5.685, 7.306, 22.739], [9.516, 5.567, 19.428], [0.415, 4.16, 21.199], [5.643, 8.627, 21.076], [2.28, 8.468, 21.099], [7.593, 0.65, 22.458], [9.4, 7.128, 22.161], [7.456, 3.294, 24.749], [3.953, 5.819, 24.558], [0.456, 5.81, 24.561], [7.315, 7.435, 20.893], [0.454, 3.284, 24.751], [3.952, 7.07, 26.145], [5.7, 0.53, 26.51], [2.202, 9.654, 25.035], [2.226, 9.779, 22.904], [0.453, 8.534, 24.742], [2.205, 5.777, 26.515], [5.704, 4.41, 25.039], [1.086, 6.79, 20.407], [3.777, 0.682, 22.465], [6.695, 8.363, 16.634], [5.702, 9.658, 25.041], [9.206, 4.408, 25.042], [7.45, 6.156, 22.453], [1.402, 7.01, 17.688], [9.091, 4.704, 22.917], [9.011, 3.523, 21.181], [5.871, 3.312, 19.258], [2.201, 2.966, 26.572], [4.003, 7.368, 20.852], [3.953, 3.292, 24.754], [6.041, 1.453, 15.516], [2.344, 4.648, 22.861], [3.995, 6.055, 22.46], [5.724, 4.717, 22.894], [9.202, 0.527, 26.509], [3.954, 8.541, 24.756], [0.452, 0.56, 24.557], [1.251, 0.4, 14.782], [8.527, 2.749, 16.9], [7.452, 5.82, 24.561], [1.995, 1.742, 22.365], [8.999, 8.612, 20.691], [9.203, 2.969, 26.569], [5.701, 5.779, 26.513], [5.716, 10.192, 22.831], [7.453, 1.824, 26.138], [0.535, 5.877, 22.362], [7.452, 8.541, 24.754], [2.201, 0.525, 26.507], [3.952, 1.82, 26.14], [8.598, 4.639, 17.759], [3.907, 9.898, 20.967], [2.163, 7.151, 22.661], [8.826, 2.946, 19.226], [1.849, 1.207, 17.231], [9.812, 0.355, 14.728], [3.071, 2.027, 14.107], [7.337, 0.521, 18.232], [4.284, 5.956, 16.998], [7.319, 4.789, 20.909], [5.726, 10.426, 16.859], [0.005, 4.831, 17.302], [5.819, 8.49, 19.0], [8.89, 1.289, 18.14], [2.041, 2.112, 15.623], [9.462, 1.767, 22.07], [3.236, 7.829, 17.046], [4.828, 2.867, 13.048], [3.656, 7.587, 14.956], [5.203, 0.886, 12.489], [6.602, 3.636, 13.536], [5.755, 4.09, 16.279], [3.119, 3.418, 16.473], [4.497, 2.308, 21.542], [3.657, 9.898, 16.798], [2.28, 1.449, 19.733], [9.059, 9.345, 14.488], [7.465, 9.946, 20.9], [0.617, 2.967, 15.276], [7.185, 6.254, 17.938], [2.038, 4.501, 19.081], [10.395, 0.44, 12.672], [2.074, 0.463, 12.657], [5.728, 3.639, 20.926], [6.458, 6.254, 15.909], [2.483, 9.124, 18.982], [0.794, 5.709, 18.759], [2.414, 3.354, 20.97], [8.693, 1.679, 14.403], [4.201, 4.741, 20.85], [4.657, 0.833, 18.611], [2.973, 0.333, 18.515]]}, "structure_after_r2SCAN": {"cell_angstrom": [10.5, 10.5, 32.0], "elements": "O O O O O O Si O O O O Si O Si O O O O O O Si Si O O O Si O O Si Si O O Si O O O Si Si O O O Si O Si O Si O O O O O Si Si Si O O Si Si O Si O Si O Si O O O Si O O O Si O Hf Hf O O Hf O Hf Hf O O Hf O O Hf O O O O O Hf Hf Hf O O O O O O Hf O Hf O O O Hf O Hf O Hf Hf Hf O O Hf O O O O O O Hf O O O O O O O O Hf O O O Hf Hf O O Hf Hf O O O O W O O O O Yb O O W W O Yb Yb O O O O O O O O O O O O O O Yb W Yb O W Yb O O O W", "tags": "011100101001001010101011100101000010110010110100011001110010010011011101122211221122222221111111222122221222111221111121211112221121122121222111111111111111111111111111111111111111111", "positions_angstrom": [[5.513, 0.102, 5.74], [9.72, 0.641, 10.064], [0.103, 6.553, 12.243], [6.183, 6.973, 10.538], [1.048, 9.253, 6.504], [4.401, 6.578, 8.629], [4.288, 3.693, 9.766], [0.268, 1.223, 5.699], [0.961, 9.32, 21.138], [9.171, 1.807, 7.685], [7.974, 6.078, 5.571], [3.964, 6.398, 13.833], [6.774, 4.021, 6.55], [9.333, 6.546, 8.313], [8.037, 0.416, 12.114], [2.059, 8.61, 8.818], [9.485, 8.84, 11.296], [5.366, 3.629, 8.631], [9.333, 6.611, 9.929], [2.837, 3.448, 9.191], [5.134, 7.682, 9.55], [8.251, 4.642, 6.35], [4.662, 3.915, 11.235], [8.01, 6.912, 12.311], [5.437, 6.67, 13.12], [6.03, 10.327, 8.754], [4.247, 4.987, 6.586], [6.305, 8.976, 12.287], [10.263, 1.562, 8.838], [2.452, 8.344, 10.354], [8.074, 7.434, 7.758], [4.642, 2.486, 6.332], [9.298, 1.867, 6.065], [9.106, 3.44, 5.628], [8.472, 4.904, 15.978], [2.879, 0.58, 6.239], [6.483, 0.034, 11.858], [1.537, 5.96, 11.771], [4.71, 0.629, 8.214], [7.489, 8.835, 5.644], [4.26, 4.9, 14.515], [4.408, 0.924, 6.624], [2.006, 6.787, 10.477], [7.66, 7.824, 18.355], [7.22, 0.104, 7.701], [4.534, 4.586, 16.142], [5.75, 8.758, 8.517], [9.016, 5.047, 7.739], [2.831, 7.26, 6.683], [2.183, 1.933, 11.202], [1.928, 9.312, 11.479], [1.318, 0.357, 6.62], [1.547, 7.996, 7.41], [1.627, 3.156, 10.361], [2.727, 6.108, 12.845], [1.4, 4.426, 11.319], [7.268, 7.373, 6.325], [4.265, 6.544, 7.007], [10.546, 0.617, 19.385], [5.257, 3.793, 7.018], [1.049, 0.831, 8.157], [6.473, 7.386, 12.091], [5.643, 7.14, 6.364], [7.098, 10.354, 6.089], [6.363, 0.196, 10.239], [4.073, 8.428, 10.491], [0.276, 7.023, 7.693], [9.473, 10.45, 11.518], [9.127, 8.277, 18.888], [0.286, 2.945, 9.491], [8.124, 0.929, 5.427], [9.362, 7.236, 11.446], [7.632, 2.292, 21.777], [1.013, 1.698, 26.202], [1.013, 6.953, 26.2], [6.266, 2.851, 26.623], [10.114, 0.44, 16.622], [7.589, 2.951, 15.341], [9.767, 8.102, 26.625], [9.764, 9.538, 25.096], [1.006, 0.305, 22.503], [9.727, 9.748, 23.028], [2.758, 8.1, 26.626], [8.013, 6.954, 26.205], [8.012, 0.448, 24.615], [4.512, 0.448, 24.613], [2.763, 4.287, 25.103], [6.264, 8.102, 26.632], [9.764, 5.66, 26.574], [6.23, 7.163, 22.828], [9.973, 5.559, 19.522], [0.942, 4.074, 21.235], [6.195, 8.526, 21.198], [2.812, 8.358, 21.162], [8.165, 0.516, 22.53], [9.936, 6.978, 22.309], [8.017, 3.175, 24.809], [4.513, 5.7, 24.618], [1.016, 5.691, 24.62], [7.858, 7.315, 21.017], [1.015, 3.165, 24.811], [4.512, 6.951, 26.204], [6.26, 0.41, 26.57], [2.762, 9.536, 25.095], [2.776, 9.659, 22.974], [1.013, 8.415, 24.802], [2.766, 5.658, 26.575], [6.265, 4.291, 25.099], [1.565, 6.714, 20.523], [4.318, 0.56, 22.527], [7.225, 8.282, 16.797], [6.263, 9.539, 25.101], [9.767, 4.289, 25.102], [7.999, 6.025, 22.543], [1.768, 6.946, 17.782], [9.653, 4.554, 22.998], [9.56, 3.375, 21.291], [6.448, 3.228, 19.35], [2.761, 2.847, 26.631], [4.542, 7.288, 20.973], [4.514, 3.174, 24.814], [6.469, 1.382, 15.681], [2.887, 4.528, 22.922], [4.531, 5.957, 22.539], [6.27, 4.574, 22.97], [9.762, 0.408, 26.569], [4.514, 8.422, 24.816], [1.012, 0.441, 24.617], [1.562, 0.381, 14.739], [8.841, 2.682, 17.03], [8.012, 5.701, 24.621], [2.542, 1.6, 22.362], [9.564, 8.427, 20.825], [9.764, 2.85, 26.628], [6.261, 5.66, 26.573], [6.266, 10.07, 22.888], [8.014, 1.704, 26.198], [1.09, 5.755, 22.442], [8.012, 8.422, 24.814], [2.762, 0.406, 26.567], [4.512, 1.7, 26.199], [9.047, 4.549, 17.919], [4.433, 9.799, 21.027], [2.704, 7.032, 22.729], [9.337, 2.906, 19.328], [2.379, 1.091, 17.225], [10.11, 0.343, 14.727], [3.347, 2.051, 14.079], [7.9, 0.373, 18.432], [4.647, 6.025, 16.881], [7.886, 4.658, 21.02], [6.291, 10.338, 17.026], [0.46, 4.647, 17.465], [6.392, 8.443, 19.17], [9.406, 1.24, 18.21], [2.389, 2.078, 15.65], [10.011, 1.624, 22.152], [3.503, 7.818, 16.964], [5.098, 2.95, 13.09], [3.616, 7.522, 14.891], [5.342, 0.952, 12.485], [6.917, 3.574, 13.639], [6.052, 4.101, 16.244], [3.431, 3.448, 16.463], [5.029, 2.192, 21.623], [4.213, 9.798, 16.872], [2.829, 1.424, 19.732], [9.264, 9.356, 14.542], [8.069, 9.797, 21.015], [0.91, 2.894, 15.389], [7.649, 6.173, 18.113], [2.594, 4.477, 19.172], [10.563, 0.402, 12.667], [2.276, 0.475, 12.621], [6.277, 3.524, 21.038], [6.921, 6.206, 16.108], [2.964, 9.038, 19.046], [1.254, 5.614, 18.866], [2.963, 3.262, 21.013], [9.028, 1.718, 14.455], [4.759, 4.653, 20.929], [5.198, 0.746, 18.695], [3.504, 0.245, 18.563]]}, "run_times": ["melt and quench of 2 cells with the learned potential PET-MAD, 64 runs (183 atoms): 2,363 to 5,221 s each on 4 vCPUs (AMD EPYC, Intel Xeon).", "r²SCAN relaxation in VASP, 128 runs (183 atoms): 1,918 to 6,652 s each on 16 vCPUs (AMD EPYC, Intel Xeon).", "HSE06 single point in VASP, 4 runs (183 atoms): 1,917 to 3,871 s each on 16 vCPUs (AMD EPYC)."]}